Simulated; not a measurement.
{"formula": "YIr3Zn2", "space_group": "P6/mmm", "property": "plasma frequency and Fermi velocity", "method": {"name": "r²SCAN", "program": "The DFT code and BoltzTraP2 26.3.1", "known_error": "In our tests on 28 metals, its plasma frequencies missed the measured ones by 13% in the median and were mostly too high, most of all in the magnets Fe and FeSn, at 1.7 and 2.6 times the measured."}, "notes": ["BoltzTraP2 interpolated the bands from 2736 irreducible k-points. The sums over the Fermi surface are at 300 K, without spin–orbit coupling. The plasma frequency is Drude's, unscreened. All electrons are taken to have one mean free path λ, which isn't calculated. Correlations that make electrons heavier are left out."], "values": {"plasma_frequency_eV": 4.47, "rms_fermi_velocity_1e5_m_per_s": 4.03, "resistivity_times_mean_free_path_1e-16_ohm_m2": 11.2, "lowest_plasma_frequency_eV": 3.63, "highest_plasma_frequency_eV": 5.8, "resistivity_times_mean_free_path_along_best_axis_1e-16_ohm_m2": 7.57, "resistivity_times_mean_free_path_along_worst_axis_1e-16_ohm_m2": 14.9}, "structure": {"cell": {"a": 5.391, "c": 3.999}, "sites": [["Y", "1a", 0, 0, 0], ["Ir", "3g", 0.5, 0, 0.5], ["Zn", "2c", "1/3", "2/3", 0]], "relaxed_in": "r²SCAN", "starting_structure": "a calculated one from the Alexandria database"}, "ground_state": {"method": "r²SCAN", "program": "dft", "energy_above_hull_meV_per_atom": 126, "magnetic_order": "none"}, "notes_on_the_results": {"notes": ["The plasma frequency is 3.63 eV in the ab plane and 5.80 along c, with a root mean square of 4.47. On their own k-mesh, these sums have 0.79 states per eV and atom at the Fermi level.", "The resistivity times λ is 14.9 × 10⁻¹⁶ Ω m² in the ab plane and 7.57 along c, with a harmonic mean of 11.2."]}, "run_times": {"this_property": ["r²SCAN single point with band energies, 6 runs (6 atoms, 640 k-points): from 14 s (bands at 84 k-points) to 42 s (bands at 320 k-points) on 4 vCPUs (Intel Xeon), summing to 3.0 min.", "r²SCAN single point with band energies, 4 runs (6 atoms, 640 k-points): from 5 s (bands at 396 k-points) to 17 s (bands at 1,037 k-points) on 16 vCPUs, summing to 54 s.", "BoltzTraP2, band interpolation and Boltzmann transport, 5 runs (6 atoms, 10 bands): from 6 s (84 irreducible k-points) to 75 s (2,736 irreducible k-points) on 4 vCPUs (AMD EPYC), summing to 1.9 min.", "Together these used 34 vCPU-minutes."]}}